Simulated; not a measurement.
{"formula": "Tl2SiS3", "space_group": "P-1", "property": "point defect", "of": {"defect": "S on Tl's site", "site": ["Tl", "2i", 0.0592, 0.1115, 0.1713]}, "method": {"name": "HSE06 supercell at one k-point, with the atoms held where r²SCAN+rVV10 left them after a search in PBEsol, and corrected for its size", "program": "VASP 6.6.1, with our DFT code for the band gap and the permittivities, and pydefect 0.10.1 for the correction"}, "notes": ["Charges from +3 to −1 were calculated, in a supercell of 48 atoms whose images lie 10.7 Å apart. There, at one mean-value k-point, away from Γ, VASP relaxed 19 defect structures with PBEsol, and then, with r²SCAN+rVV10, the best at each charge that the defect held. A relaxation stops, often at its first step in the second functional, once it is predicted to gain under 4 meV more in the first or 8 meV in the second, and that gain is counted. One that runs out of steps may have up to 50 meV left. The size correction (after Kumagai and Oba) uses a static permittivity of 12 to 22 by axis. Of two sites it is on the one that is lowest at a charge of +3, by 0.42 eV in PBEsol. Its other charges were started only there, and on another site its levels may differ.", "In such a compound of Tl, HSE06's gap may be too wide as well as too narrow, and the levels' depths err with it.", "The remaining notes are on the crystal's structure and ground state.", "The gap in r²SCAN+rVV10 is typically 20 to 30% too narrow, by our tests.", "With spin–orbit coupling a gap in r²SCAN+rVV10 is usually too narrow, so it needn't be nearer the real one than the gap without."], "caution": "Some of these results are doubtful; see the notes after them.", "structure": {"cell": {"a": 6.549, "b": 6.681, "c": 8.328, "alpha": 68.2, "beta": 90.86, "gamma": 68.52}, "sites": [["Tl", "2i", 0.0592, 0.1115, 0.1713], ["Tl", "2i", 0.3112, 0.2574, 0.6098], ["Si", "2i", 0.4538, 0.4318, 0.1789], ["S", "2i", 0.1277, 0.5076, 0.2269], ["S", "2i", 0.2996, 0.7474, 0.5977], ["S", "2i", 0.479, 0.7511, 0.9962]], "relaxed_in": "r²SCAN+rVV10", "starting_structure": "a calculated one from the Materials Project"}, "values": {"host_band_gap_eV": 2.64, "stable_charges": [1, -1], "transition_levels": [{"charges": "+1/-1", "above_valence_band_eV": 1.07, "below_conduction_band_eV": 1.57}]}, "ground_state": {"method": "r²SCAN+rVV10", "program": "our DFT code", "energy_above_hull_meV_per_atom": 0, "magnetic_order": "none"}, "notes_on_the_results": {"notes": ["VASP then ran HSE06 on four of the defect's structures and on the perfect cell, with the atoms held. Those are the states that were stable in r²SCAN or might become so, and the hybrid hasn't tested any other charge. The valence-band top is the perfect cell's highest level, moved by r²SCAN's step from its k-point to the true top, and the gap of 2.6 eV is HSE06's by our DFT code. These values leave out spin–orbit coupling, which narrows the ground state's gap by 0.13 eV.", "As the Fermi level rises through the gap, the defect's charge goes from +1 to −1. (+1/−1) lies 1.07 eV above the valence-band top and 1.57 eV below the conduction-band bottom. It takes more than one electron at once (negative U), and there the charge 0 lies 0.41 eV higher.", "Counting from the valence-band top, the study from r²SCAN+rVV10's energies, in the same gap, has (+1/−1) at 0.94 eV.", "At a charge of +1, it has 4 S at 2.06 to 3.79 Å, where Tl had 7 S at 3.03 to 3.66 Å (of which 3 S are now 3.64 to 4.58 Å away), and lies 1.1 Å off the site. At a charge of −1, it has 3 S at 2.08 to 3.56 Å, where Tl had 7 S at 3.03 to 3.66 Å (of which 5 S are now 4.10 to 5.37 Å away), and lies 2.4 Å off the site.", "At a charge of +3 at least one starting structure didn't settle, or rearranged the whole cell, and is left out.", "At a charge of −1 it has moved so far that it is really an interstitial beside a vacancy. Only the nearest neighbours are listed, so longer bonds may be left out.", "The remaining notes are on the crystal's structure and ground state.", "Learned potentials relaxed some other structures of this formula and put them higher, and DFT didn't calculate them, so one may still be lower."], "on_the_method": {"known_error": "This sort of defect wasn't checked systematically, but donors' levels deeper than 0.1 eV were 0.3 eV from measured ones on average, and anion vacancies' 0.5 eV."}}, "run_times": {"this_property": ["Our DFT code, r²SCAN single point (12 atoms, 36 k-points): 9 s on 4 vCPUs (AMD EPYC).", "Our DFT code, r²SCAN single point (12 atoms, 120 k-points): 8 s on 16 vCPUs (AMD EPYC).", "Our DFT code, r²SCAN single point with band energies, 2 runs (12 atoms, 36 k-points): 6 s (bands at 53 k-points) and 10 s (bands at 102 k-points) on 16 vCPUs (AMD EPYC).", "Our DFT code, r²SCAN single point with band energies, 2 runs (12 atoms, 36 k-points): 12 s (bands at 15 k-points) and 16 s (bands at 30 k-points) on 4 vCPUs (AMD EPYC).", "Our DFT code, HSE06 single point with band energies (12 atoms, 36 k-points, bands at 4 k-points): 2.4 min on 16 vCPUs (AMD EPYC).", "Our DFT code, r²SCAN single point with band energies (12 atoms, 60 k-points, bands at 4 k-points): 11 s on 4 vCPUs (AMD EPYC).", "Our DFT code, r²SCAN DFPT Γ-point phonons, permittivity and Born charges with their ground state (12 atoms, 48 k-points, further k-points of its own for the field's response): 44 s on 16 vCPUs (AMD EPYC).", "Our DFT code, r²SCAN DFPT Γ-point phonons with their ground state (12 atoms, 210 k-points): 83 s on 16 vCPUs (AMD EPYC).", "pydefect, finite-size charge corrections, 28 runs: 2 to 5 s each on 4 vCPUs (AMD EPYC), summing to 77 s.", "Its runs, timed or not, include those on the perfect crystal, and the semilocal search for the defect's structures."]}}